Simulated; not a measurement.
{"formula": "Hf6Co7Al16", "space_group": "Fm-3m", "property": "magnetocrystalline anisotropy and orbital moments", "method": {"name": "r²SCAN with spin–orbit coupling, by second variation with a local stand-in for r²SCAN's exchange–correlation kernel in the spins' response", "program": "dft", "known_error": "We haven't tested its orbital moments against measurements."}, "notes": ["Orbital moments are means over a site's atoms, within atomic spheres, in second variation, and positive where parallel to the atom's spin.", "The finest k-mesh has 125 points, with 228 empty bands and a smearing of 0.1 eV.", "The remaining notes are on the crystal's structure and ground state.", "r²SCAN can give a metal moments that are too large, or that the real one lacks, and can choose the wrong order."], "values": {"anisotropy_constant_MJ_per_m3": null, "spin_magnetisation_T": 0.18, "orbital_moments_μB": {"spins along a": {"Hf": -0.023, "Co1": 0.013, "Co2": 0.052}}}, "structure": {"cell": {"a": 11.923}, "sites": [["Hf", "24e", 0.3039, 0, 0], ["Co", "4a", 0, 0, 0], ["Co", "24d", 0, 0.25, 0.25], ["Al", "32f", 0.1183, 0.1183, 0.1183], ["Al", "32f", 0.3337, 0.3337, 0.3337]], "relaxed_in": "r²SCAN", "starting_structure": "a calculated one from the Materials Project"}, "ground_state": {"method": "r²SCAN", "program": "dft", "energy_above_hull_meV_per_atom": 0, "magnetic_order": "ferrimagnetic"}, "notes_on_the_results": {"notes": ["In the calculated order, spins are opposed in all of the Co1–Co2 pairs at 4.22 Å and in none of the Co2–Co2 pairs at 4.22 Å. An element's sites are numbered as they come in the structure. The real crystal's pattern can be another.", "Spin–orbit coupling is added to the collinear state by second variation. In r²SCAN the spin moments within atomic spheres are Hf 0.22, Co1 −0.59, Co2 0.75 μB.", "The crystal and its order are cubic, so to second order in the coupling no direction is favoured. The fourth-order constant that is left isn't calculated. In a metal it is usually some hundredths of a MJ/m³, but can be much more where an atom has a large orbital moment."]}, "run_times": {"this_property": ["r²SCAN single point with force-theorem magnetic anisotropy (29 atoms, 5×5×5 k-mesh, spin-polarised): 64 s on 16 vCPUs (AMD EPYC)."]}}